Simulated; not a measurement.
{"series": "Capture at the levels of Sc_Si in orthorhombic Si₂N₂O", "what_changes": "the charge", "about": "These values are gathered from the members' own records, and the series may have further members that aren't given here. A pair of members is compared in the methods that have both. The methods disagree on it if two put it in opposite orders, each by more than any stated margin, and it's otherwise too close to tell if one is within that margin. Signs are counted likewise. A percentage is null where the mean size is within the margin. Agreement between methods doesn't show that they're right.", "quantities": [{"quantity": "the level above the valence band, in eV", "methods_and_checks": ["DFT, in supercells of 120 to 224 sites, with the screened hybrid HSE06, r²SCAN with 1/ε∞ of exact exchange (DD-r²SCAN), the middle-range hybrid HISS and plain r²SCAN. Each has its own band edges and its own curves, along the line between the two charges' minima. A small v is a vacancy. HSE06's levels passed their lab check, missing 55 measured ones, mostly in Si, Ge and GaN, by 0.13 eV on average (10% of the gap), while HISS's and r²SCAN's failed it. HSE06's differences within a host missed by 0.14 eV, nearly their own mean size, its only three in oxides were about 0.4 eV too shallow, and no gate oxide or silicon nitride was checked."], "members": [{"member": "(+1/0)", "HSE06": 0.08, "DD-r²SCAN": 0.92, "HISS": 0.5}, {"member": "(0/-1)", "HSE06": 0.83, "DD-r²SCAN": 1.73, "HISS": 1.32, "r²SCAN": 0.33}], "agreement": {"margin": 0.03, "all methods": {"on_each_member's_sign": {"agree": 2, "disagree": 0}, "on_each_pair's_order": {"disagree": 0}}, "DD-r²SCAN against HSE06": {"on_each_member's_sign": {"agree": 2, "disagree": 0}, "on_each_pair's_order": {"disagree": 0}, "mean_difference": 0.87, "mean_absolute_difference_as_percent_of_the_mean_size": 191.2, "mean_absolute_difference_in_changes_between_members_as_percent_of_their_mean_size": 8.0}, "HISS against HSE06": {"on_each_member's_sign": {"agree": 2, "disagree": 0}, "on_each_pair's_order": {"disagree": 0}, "mean_difference": 0.455, "mean_absolute_difference_as_percent_of_the_mean_size": 100.0, "mean_absolute_difference_in_changes_between_members_as_percent_of_their_mean_size": 9.3}}}, {"quantity": "the mean of the two charges' relaxation energies, in eV", "methods_and_checks": ["DFT, in supercells of 120 to 224 sites, with the screened hybrid HSE06, r²SCAN with 1/ε∞ of exact exchange (DD-r²SCAN), the middle-range hybrid HISS and plain r²SCAN. Each has its own band edges and its own curves, along the line between the two charges' minima. A small v is a vacancy. These missed their lab check: 20 in HSE06, mostly in GaN, were too large by 0.17 eV on average (53% of their mean), as an offset and not a factor, though changes within a host were good to 28%."], "members": [{"member": "(+1/0)", "note": "HSE06's and HISS's rest on an extended curve.", "HSE06": 0.88, "DD-r²SCAN": 1.05, "HISS": 1.09}, {"member": "(0/-1)", "note": "HSE06's and r²SCAN's rest on an extended curve.", "HSE06": 0.97, "DD-r²SCAN": 1.18, "HISS": 1.2, "r²SCAN": 0.49}], "agreement": {"margin": 0.03, "all methods": {"on_each_member's_sign": {"agree": 2, "disagree": 0}, "on_each_pair's_order": {"disagree": 0}}, "DD-r²SCAN against HSE06": {"on_each_member's_sign": {"agree": 2, "disagree": 0}, "on_each_pair's_order": {"disagree": 0}, "mean_difference": 0.19, "mean_absolute_difference_as_percent_of_the_mean_size": 20.5, "mean_absolute_difference_in_changes_between_members_as_percent_of_their_mean_size": 44.4}, "HISS against HSE06": {"on_each_member's_sign": {"agree": 2, "disagree": 0}, "on_each_pair's_order": {"disagree": 0}, "mean_difference": 0.22, "mean_absolute_difference_as_percent_of_the_mean_size": 23.8, "mean_absolute_difference_in_changes_between_members_as_percent_of_their_mean_size": 22.2}}}, {"quantity": "the classical barrier to capturing a hole, in eV, where the level is in the gap and the curves give one under 2.5", "methods_and_checks": ["DFT, in supercells of 120 to 224 sites, with the screened hybrid HSE06, r²SCAN with 1/ε∞ of exact exchange (DD-r²SCAN), the middle-range hybrid HISS and plain r²SCAN. Each has its own band edges and its own curves, along the line between the two charges' minima. A small v is a vacancy. These missed their lab check: half of 16 in HSE06 were 0.12 to 2.3 eV where the measured activation energy is under 0.09, so a high one doesn't show that the real capture is slow."], "members": [{"member": "(+1/0)", "note": "HSE06's rests on an extended curve.", "DD-r²SCAN": 0.0, "HISS": 0.08}, {"member": "(0/-1)", "note": "HSE06's, DD-r²SCAN's, HISS's and r²SCAN's rest on an extended curve.", "HSE06": 0.0, "HISS": 0.02, "r²SCAN": 0.0}]}]}